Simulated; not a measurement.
{"formula": "In(SeO3)(OH)", "space_group": "P-1", "property": "Bader charges", "method": {"name": "r²SCAN, with Bader's analysis of the density", "program": "our DFT code", "known_error": "In our tests on over 100 crystals, our DFT code's and VASP's mean charges of an element differed by 0.01 e in the median, and by about 0.3 e at most, in perchlorates, where our DFT code's match a calculation with all the electrons."}, "notes": ["Sites are numbered by element in the order of the structure's list, and are given only where an element's atoms differ by 0.05 e or more.", "A Bader charge is not an oxidation state: in a salt it's usually smaller, and in an alloy it also counts how the atoms share the space.", "Our own script averages the atoms' charges, and gives any maximum of the density on a bond between two like atoms of a non-metal or metalloid to those atoms.", "The remaining notes are on the crystal's structure and ground state.", "The gap in r²SCAN is typically 20 to 30% too narrow, by our tests."], "caution": "The crystal's structure or ground state is in some doubt; see the notes after the results.", "structure": {"cell": {"a": 5.686, "b": 8.051, "c": 8.171, "alpha": 87.96, "beta": 79.69, "gamma": 83.1}, "sites": [["In", "2i", 0.1075, 0.0211, 0.1857], ["In", "2i", 0.308, 0.6853, 0.4862], ["H", "2i", 0.1564, 0.2393, 0.3918], ["H", "2i", 0.4873, 0.0792, 0.6972], ["Se", "2i", 0.102, 0.3596, 0.765], ["Se", "2i", 0.4285, 0.7297, 0.8817], ["O", "2i", 0.0082, 0.2146, 0.3598], ["O", "2i", 0.1432, 0.1565, 0.7074], ["O", "2i", 0.151, 0.5647, 0.3056], ["O", "2i", 0.1677, 0.8656, 0.959], ["O", "2i", 0.3269, 0.4367, 0.615], ["O", "2i", 0.3549, 0.8826, 0.3148], ["O", "2i", 0.36, 0.1806, 0.0469], ["O", "2i", 0.4737, 0.7852, 0.678]], "relaxed_in": "r²SCAN", "starting_structure": "a calculated one from the Materials Project"}, "values": {"mean_charges_e": {"In": 2.07, "H": 0.62, "Se": 2.07, "O": -1.19}, "charges_of_unlike_sites_e": {"O1": -1.26, "O2": -1.15, "O3": -1.15, "O4": -1.19, "O5": -1.19, "O6": -1.27, "O7": -1.15, "O8": -1.15}, "mean_basin_volumes_Å3": {"In": 11.7, "H": 2.0, "Se": 17.5, "O": 15.0}}, "ground_state": {"method": "r²SCAN", "program": "our DFT code", "energy_above_hull_meV_per_atom": 0, "magnetic_order": "none"}, "notes_on_the_results": {"notes": ["The remaining notes are on the crystal's structure and ground state.", "Learned potentials relaxed some other structures of this formula and put them higher, and DFT didn't calculate them, so one may still be lower."]}, "run_times": {"this_property": ["Our DFT code, r²SCAN single point with Bader charges (28 atoms, 112 k-points): 21 s on 16 vCPUs (AMD EPYC)."]}}